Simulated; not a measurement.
{"formula": "LaFeAl9", "space_group": "P6_3/mmc", "property": "relaxed structure and formation energy", "method": {"name": "r²SCAN", "program": "dft", "known_error": "On alloys and other crystals with few anions or none in our tests, it missed measured formation enthalpies by 0.05 eV per atom and volumes by 1.5% on average. Its competing phases and elements may have used one too. Put on one zero, their energies agreed within 0.13 meV per atom in nine of ten, but about one magnetic run in fifty ended in another state."}, "notes": ["A learned potential took the relaxation's first steps, and DFT finished it. No distortion of lower symmetry was looked for, except any that an order of spins or orbitals brings, so the crystal may be unstable against one.", "The hull is built from a list of measured and predicted phases of these elements, in the same method. Most of those were relaxed by a learned potential and then loosely by DFT, which in a few left the potential's cell as it was.", "In our tests the cohesive energies of 22 transition metals missed by 0.4 eV per atom on average, and a compound carries its elements' errors in proportion.", "The states at the Fermi level are averaged over about 0.1 eV.", "A label such as Al1 counts that element's sites, in the structure's order.", "The formation energy is relative to double hcp La, ferromagnetic bcc Fe and fcc Al.", "Our list of phases has no other structure of this formula, so none was compared.", "r²SCAN puts the magnetic metals Cr, Fe and Co too low in energy beside many of their compounds, so one that has been made can seem unstable, most of all where that element is among its competing phases. In our tests, the formation energies of CoSb, Co₂P, Zr₂Co, HfCo₂, FeGe, FeSi and Cr₃Si lay about 0.1 to 0.2 eV per atom above measured ones, but those of Pt's alloys with Cr or Fe (CrPt₃, FePt, FePt₃ and Fe₃Pt) lay about as far below."], "structure": {"cell": {"a": 7.342, "c": 8.239}, "sites": [["La", "2b", 0, 0, 0.25], ["Fe", "2c", "1/3", "2/3", 0.25], ["Al", "6h", 0.526, 0.052, 0.25], ["Al", "12k", 0.2099, 0.4198, 0.0214]], "relaxed_in": "r²SCAN", "before_relaxation": {"source": "a guess, made by putting other elements into another crystal's structure, and relaxing or resizing it with learned potentials", "space_group": "P6_3/mmc", "cell": {"a": 7.315, "c": 8.26}, "sites": [["La", "2b", 0, 0, 0.25], ["Fe", "2c", "1/3", "2/3", 0.25], ["Al", "6h", 0.5254, 0.0508, 0.25], ["Al", "12k", 0.2101, 0.4202, 0.022]]}}, "values": {"formation_energy_eV_per_atom": -0.255, "energy_above_hull_meV_per_atom": 9, "cohesive_energy_eV_per_atom": 3.98, "band_gap_eV": 0.0, "states_at_fermi_level_per_eV_per_atom": 0.43, "unenhanced_sommerfeld_coefficient_mJ_per_K2_per_mol_of_atoms": 1.02, "density_g_per_cm3": 3.78, "volume_Å3_per_atom": 17.48, "magnetic_order": "none", "dimensions_of_bonding": 3, "is_polar": false, "nearest_neighbours_Å": {"Fe–Al": 2.45, "La–Al": 3.27}, "neighbours": {"La": "18 Al (6 at 3.27, 6 at 3.48 and 6 at 3.69 Å)", "Fe": "9 Al at 2.45 Å [tricapped trigonal prism]", "Al1": "1 Fe at 2.45 Å, 10 Al (4 at 2.80, 4 at 2.86 and 2 at 3.10 Å) and 2 La at 3.69 Å", "Al2": "1 Fe at 2.45 Å, 8 Al at 2.69 to 2.86 Å and 2 La at 3.27 and 3.48 Å"}, "lowest_mixture_of_other_formulas": [{"formula": "LaFe2Al8", "space_group": "Pbam", "share_of_atoms": 0.5, "formation_energy_eV_per_atom": -0.352, "structure_is_from": "the Materials Project"}, {"formula": "Al", "share_of_atoms": 0.288}, {"formula": "La3Al11", "space_group": "Immm", "share_of_atoms": 0.212, "formation_energy_eV_per_atom": -0.414, "structure_is_from": "the Materials Project"}], "energy_above_that_mixture_meV_per_atom": 9}, "notes_on_the_results": {"notes": ["The relaxed crystal is itself among the listed phases, one built by analogy with a form of CaNiAl₉.", "No lower state came from starting with parallel or opposed spins."]}, "run_times": {"relaxation_and_ground_state": ["The learned potential PET-OMat, first guess at the structure, which DFT may not use (22 atoms): 10 s on 4 vCPUs (AMD EPYC).", "r²SCAN single point, 4 runs (22 atoms): from 14 s (180 k-points, light settings) to 23 s (48 k-points, spin-polarised) on 4 vCPUs (AMD EPYC), summing to 68 s.", "r²SCAN single point, 11 runs: from 8 s (22 atoms, 294 k-points) to 29 s (44 atoms, 90 k-points, spin-polarised, light settings) on 16 vCPUs (AMD EPYC), summing to 3.2 min.", "r²SCAN relaxation, 5 runs: from 12 s (22 atoms, 5×5×5 k-mesh, 6 steps) to 57 s (44 atoms, 48 k-points, spin-polarised, 7 steps) on 16 vCPUs (AMD EPYC), summing to 3.3 min.", "r²SCAN single point with band energies (22 atoms, 135 k-points, bands at 72 k-points): 14 s on 16 vCPUs (AMD EPYC).", "Together these used 1.9 vCPU-hours."]}}